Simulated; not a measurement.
{"formula": "SbSe2", "space_group": "C2/m", "property": "refractive index and optical absorption", "method": {"name": "r²SCAN+rVV10 by independent particles, moved to HSE06's gap, without excitons, local fields, phonons or spin–orbit coupling", "program": "dft", "known_error": "In our tests on 54 crystals with direct gaps over 1.2 eV, it missed the refractive index measured below the gap by 3% on average, while Abbe numbers were about a quarter too high, and absorption near the edge was often only half the measured."}, "notes": ["Local fields would lower the index and the absorption most for light polarised perpendicular to its layers. In our tests on four layered semiconductors, that index less the one within the layers was 0.2 to 0.6 too high, so a large birefringence may be half the real one, and a small one many times too small or of the wrong sign. If p, d or f levels of Sb form a band edge, spin–orbit coupling mixes them, which can shrink the spread between polarisations.", "The onsets share the error of HSE06's gap. In our tests on 150 semiconductors to which it gave 1 to 4 eV, HSE06 missed the measured gap by 0.3 eV on average, and was up to about 1 eV too narrow in ionic ones.", "Coordinates of k are in the reciprocal axes of the conventional cell.", "The remaining notes are on the crystal's structure and ground state.", "Without spin–orbit coupling, a narrow gap in r²SCAN+rVV10 of a compound of Sb, Te, Hg or Tl can be too wide as well as too narrow."], "caution": "Some of these results are doubtful; see the notes after them.", "values": {"refractive_index_at_long_wavelengths": 3.77, "electronic_permittivity": 14.2, "refractive_index_at_589_nm": 4.85, "refractive_index_at_589_nm_by_polarisation": {"perpendicular to the ab plane": 3.84, "along b": 5.02, "along a": 5.61}, "birefringence_at_long_wavelengths": 0.795, "birefringence_at_589_nm": 1.77, "abbe_number": null, "onset_of_direct_absorption_at_1_per_μm_eV": 1.3, "onset_above_band_gap_eV": 0.11, "onset_of_direct_absorption_at_10_per_μm_eV": 1.79, "direct_absorption_at_589_nm_per_μm": 25, "efficiency_of_an_ideal_solar_cell_0.5_μm_thick_by_direct_absorption_percent": 28.9}, "structure": {"cell": {"a": 16.319, "b": 4.06, "c": 12.188, "beta": 125.35}, "sites": [["Sb", "4i", 0.1191, 0, 0.4163], ["Sb", "4i", 0.1879, 0, 0.076], ["Se", "4i", 0.1635, 0, 0.8455], ["Se", "4i", 0.2913, 0, 0.6509], ["Se", "4i", 0.4119, 0, 0.4441], ["Se", "4i", 0.4672, 0, 0.0652]], "relaxed_in": "r²SCAN+rVV10", "starting_structure": "a calculated one from the Alexandria database"}, "ground_state": {"method": "r²SCAN+rVV10", "program": "dft", "energy_above_hull_meV_per_atom": 0, "magnetic_order": "none"}, "notes_on_the_results": {"notes": ["Every transition is moved up by 0.33 eV, which makes the least direct gap 1.29 eV, as in HSE06. The band gap in HSE06 is 1.19 eV, and without phonons nothing is absorbed between the two.", "The transition across r²SCAN+rVV10's least direct gap, at a point near k = (0.89, 0.24, −0.47), is allowed: its Kane energy 2|p|²/m is 1.36 eV, as a mean over polarisations.", "Some polarisation reaches 1 per μm at 1.29 eV, and at 1.67 eV all of them do, a spread of 0.38 eV. The first polarisation lies along b and the last perpendicular to the ab plane, 90° apart.", "Up to 8 eV, the mean ε₂, smoothed, has a peak of 20 at 3.5 eV.", "Light of 589 nm lies above the direct gap, so the index there is the real part of a complex one, which we haven't tested and which can change fast with the wavelength. The mean index doesn't rise from 656 nm to 486, where it is 4.76 and 4.30, so it has no Abbe number.", "Sunlight (AM1.5G) offers 40.6 mA/cm² above the band gap of 1.19 eV, of which a film 500 nm thick on a mirror, with no reflection at its front, absorbs 35.3 by direct transitions. With only the radiative loss of a perfect absorber with that gap, a film's efficiency would be 28.9%.", "Spin–orbit coupling, which is left out, narrows the least direct gap by 0.05 eV, and may move the onsets by as much.", "The remaining notes are on the crystal's structure and ground state.", "Learned potentials relaxed some other structures of this formula and put them higher, and DFT didn't calculate them, so one may still be lower."]}, "run_times": {"this_property": ["HSE06 single point with band energies (12 atoms, 54 k-points, bands at 8 k-points): 48 s on 16 vCPUs (AMD EPYC).", "r²SCAN+rVV10 single point with independent-particle optics, 2 runs (12 atoms, 54 k-points): 36 s (1 k-point for the optics, 19 empty bands) and 11 min (59 empty bands) on 4 vCPUs (AMD EPYC).", "Together these used 60 vCPU-minutes."]}}